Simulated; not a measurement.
{"formula": "Li2TiGeO5", "space_group": "P4/nmm", "property": "the electronic and static permittivities, Born charges and optical vibrations at Γ", "method": {"name": "the dielectric response, starting from the crystal as relaxed in RPBE", "program": "our DFT code", "run_in": "RPBE", "as_run": ["Our DFT code calculated the response to a field and the vibrations at Γ by perturbation theory in RPBE, for the relaxed crystal."], "by_quantity": ["birefringence: RPBE, of the electrons alone, at long wavelengths; in size", "refractive index: RPBE, of the electrons alone, at long wavelengths"], "in_general": "Perturbation theory gives the electronic permittivity and, except in most magnets, the Born charges. Where it can't take the ground state's functional, another stands in. Harmonic vibrations give the ions' part. Against measurements, r²SCAN's electronic permittivity was typically 5% off (HSE06's 2%), at worst 31% high or 66% low, and the top frequency 3%. Across 120 crystals, r²SCAN's static permittivity was typically 4% off below 20, and 21% above. Our DFT code gives the electrons' response and force constants. A repeat uses VASP. Our own scripts take slopes where runs give only forces or Berry phases, impose symmetry and sum rules, find the modes, and apply Gonze and Lee's formulas."}, "notes": ["Our DFT code calculated the response to a field and the vibrations at Γ by perturbation theory in RPBE, for the relaxed crystal."], "caution": "Some of these results are doubtful; see the notes after them.", "values": {"electronic_permittivity": 3.6, "static_permittivity": null, "refractive_index": 1.897, "birefringence": 0.128, "lowest_optical_vibration_at_Γ_in_cm⁻¹": -71, "highest_vibration_at_Γ_without_the_longitudinal_shift_in_cm⁻¹": 834, "highest_vibration_at_Γ_with_the_longitudinal_shift_in_cm⁻¹": 905}, "structure": {"origin_choice": 2, "cell": {"a": 6.696, "c": 4.661}, "sites": [["Li", "4d", 0, 0, 0], ["Ti", "2c", 0.25, 0.25, 0.3991], ["Ge", "2b", 0.75, 0.25, 0.5], ["O", "2c", 0.25, 0.25, 0.7653], ["O", "8i", 0.25, 0.5365, 0.2708]], "relaxed_in": "RPBE", "starting_structure": "a calculated one from the Materials Project"}, "notes_on_the_results": {"notes": ["Electronic permittivity ε∞, with the ions held: 3.76 in the plane of a and b and 3.28 along c, with a mean of 3.60. Well below the gap and above the vibrations, the mean gives a refractive index of 1.897, and the birefringence is 0.128, with the lower index for a field along c.", "Born charges in e, as means over directions: Li +1.17 (principal values +1.00, +1.06 and +1.45), Ti +4.02 (principal values +3.01, +4.52 and +4.52), Ge +3.37 (principal values +2.19, +3.96 and +3.96), O1 −1.61 (principal values −2.76, −1.03 and −1.03), O2 −2.03 (principal values −3.35, −1.42 and −1.32).", "The static permittivity is too unsure to count as a result. A vibration at Γ is imaginary, at 71i cm⁻¹, so in RPBE the crystal would distort, unless zero-point motion or heat holds it. The ions' response holds only at a minimum. Moving the atoms along the vibration at 71i cm⁻¹ would lower the space group to Aem2 or Pmn2_1, or further, depending on how its components are combined. From the electrons and the real vibrations alone, the static permittivity would be 12.2 in the plane of a and b and 9.65 along c, with a mean of 11.4.", "Optical vibrations at Γ, without the longitudinal shift, run from 71i to 834 cm⁻¹, and number 51. The lowest one's kinetic energy is 57% Li and 40% O, and the highest one's 75% O and 22% Ti. With the field that a long polar wave brings, the highest frequency in any direction is 905 cm⁻¹.", "By site, the lowest vibration's kinetic energy is 57% Li and 37% O1."], "on_the_method": {"caveats": ["The static permittivity is too unsure to count as a result. A vibration at Γ is imaginary, at 71i cm⁻¹, so in RPBE the crystal would distort, unless zero-point motion or heat holds it."]}}, "run_times": {"this_calculation": ["Our DFT code, RPBE DFPT Γ-point phonons, permittivity and Born charges with their ground state (18 atoms, 48 k-points, further k-points of its own for the field's response): 23 s on 16 vCPUs (Intel Xeon)."]}}